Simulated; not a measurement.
{"formula": "Ba2MgWO6", "space_group": "Fm-3m", "property": "an insulator's gap by self-consistent GW, with excitons in the screening", "method": {"name": "QSGW with the vertex, starting from the crystal as relaxed in r²SCAN", "program": "VASP 6.6.1; our DFT code", "as_run": ["QSGW with the vertex, by VASP on top of our DFT code's G₀W₀, on the structure that r²SCAN relaxed in our DFT code, without spin–orbit coupling or phonons. Starting from HSE06, the levels and orbitals are iterated in both G and the screening, first plainly and then with the attraction between electrons and holes in the screening."], "by_quantity": ["band gap, least direct gap: QSGW with the vertex"], "in_general": "Quasiparticle self-consistent GW, with a vertex that adds the attraction between electrons and holes to its screening, and so removes most of plain QSGW's excess. A like method missed measured gaps by 0.3 eV on average over 101 crystals (Großmann and colleagues, 2025). Spin–orbit coupling and phonons, which both narrow gaps, are left out. Our DFT code calculates the first step and VASP the further cycles. Our own scripts extrapolate the first step in plane waves and k-points, add the cycles' change, corrected for their coarse mesh, and interpolate onto denser bands.", "caveats": ["The vertex's step is from 8 k-points, with 32 filled bands and 39 empty ones. The numerical error is about ±0.25 eV, its largest part from the vertex's bands and cycles."]}, "notes": ["QSGW with the vertex, by VASP on top of our DFT code's G₀W₀, on the structure that r²SCAN relaxed in our DFT code, without spin–orbit coupling or phonons. Starting from HSE06, the levels and orbitals are iterated in both G and the screening, first plainly and then with the attraction between electrons and holes in the screening.", "The attraction between electrons and holes makes the electrons screen more strongly, and that is what narrows the gap.", "Spin–orbit coupling on W can narrow the gap by tenths of an eV or more where its p or d states form a band edge, above all a degenerate one."], "values": {"band_gap_by_QSGW_with_the_vertex_in_eV": 5.44, "least_direct_gap_by_QSGW_with_the_vertex_in_eV": 5.49}, "structure": {"cell": {"a": 8.113}, "sites": [["Ba", "8c", 0.25, 0.25, 0.25], ["Mg", "4a", 0, 0, 0], ["W", "4b", 0.5, 0.5, 0.5], ["O", "24e", 0.262, 0, 0]], "relaxed_in": "r²SCAN", "starting_structure": "a measured one from the Crystallography Open Database"}, "notes_on_the_results": {"notes": ["Band gap by QSGW with the vertex: 5.44 eV, indirect, from Γ to X. The least direct gap is 5.49 eV, at X. Other k-points, in another valley or along a flat band, lie so near an edge in energy that whether the gap is direct is too close to tell.", "Between the two edge states HSE06 gives a gap of 4.34 eV, one step of GW from it gives 5.07, QSGW gives 5.87 and QSGW with the vertex gives 5.44."], "on_the_method": {"uncertainty_of_the_calculation": {"band gap": "0.25 eV"}}}, "run_times": {"this_calculation": ["Our DFT code, G₀W₀@HSE06 quasiparticle energies with their ground state, 2 runs (10 atoms, 343 bands, 100 eV screening cutoff): 68 s (16 k-points) and 3.8 min (4×4×4 k-mesh) on 4 vCPUs (AMD EPYC).", "Our DFT code, G₀W₀@r²SCAN quasiparticle energies with their ground state, 3 runs (10 atoms, 4 k-points): from 9 s (343 bands, 100 eV screening cutoff) to 2.0 min (1,318 bands, 260 eV screening cutoff) on 4 vCPUs (AMD EPYC), summing to 2.8 min.", "Our DFT code, G₀W₀@r²SCAN quasiparticle energies with their ground state (10 atoms, 4 k-points, 2,472 bands, 400 eV screening cutoff): 2.8 min on 16 vCPUs (AMD EPYC).", "Our DFT code, r²SCAN single point with band energies (10 atoms, 4×4×4 k-mesh, bands at 4 k-points): 2 s on 4 vCPUs (AMD EPYC)."]}}